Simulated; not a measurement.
{"formula": "Sr2ZnAs2", "space_group": "Cmc2_1", "property": "Raman spectrum", "method": {"name": "harmonic modes at Γ, from force constants by displacements in r²SCAN+rVV10, and Born charges and Raman tensors by perturbation theory in r²SCAN, with Placzek's formula for a powder's areas at 532 nm and 300 K, off resonance", "program": "The DFT code, with our own scripts for the modes, their symmetries and their areas", "known_error": "In our tests on 40 insulators, half of 110 measured Raman lines were met within 1.4%, and nine in ten within 7%; the line of largest area was the one that is measured strongest in 8 of 10 crystals (whose spectra we took from memory), and no efficiency was set against a measured one."}, "notes": ["Strongest means of largest area. Widths aren't calculated, and a narrow line may stand taller.", "Only a few kinds of bond are examined in naming a mode's motion, so it may also stretch others.", "Stability away from Γ wasn't calculated."], "caution": "Some of these results are doubtful; see the notes after them.", "structure": {"cell": {"a": 4.323, "b": 16.443, "c": 7.539}, "sites": [["Sr", "4a", 0, 0.0326, 0], ["Sr", "4a", 0, 0.2065, 0.3288], ["Zn", "4a", 0, 0.4075, 0.1462], ["As", "4a", 0, 0.1659, 0.7259], ["As", "4a", 0, 0.4372, 0.7949]], "relaxed_in": "r²SCAN+rVV10", "starting_structure": "a calculated one from the Open Quantum Materials Database"}, "values": {"lines_allowed_by_symmetry": 27, "strongest_line_cm-1": 99, "strongest_line_percent_of_area": 25, "strongest_line_efficiency_1e-9_per_cm_per_sr": 1100, "total_efficiency_1e-9_per_cm_per_sr": 4300, "lines": [{"frequency_cm-1": 73, "symmetry": "B2", "area_percent_of_strongest": 5, "kinetic_energy_and_motion": "Zn 49%, Sr 27%, As 24%"}, {"frequency_cm-1": 73, "symmetry": "A1", "area_percent_of_strongest": 19, "kinetic_energy_and_motion": "Zn 83%; stretches Zn–As"}, {"frequency_cm-1": 76, "symmetry": "A2", "area_percent_of_strongest": 29, "kinetic_energy_and_motion": "Sr 57%, As 31%"}, {"frequency_cm-1": 79, "symmetry": "A1", "area_percent_of_strongest": 24, "kinetic_energy_and_motion": "Sr 47%, As 42%"}, {"frequency_cm-1": 90, "symmetry": "A1", "area_percent_of_strongest": 9, "kinetic_energy_and_motion": "Sr 61%, As 23%, Zn 16%"}, {"frequency_cm-1": 90, "symmetry": "B1", "area_percent_of_strongest": 2, "kinetic_energy_and_motion": "Sr 86%"}, {"frequency_cm-1": 99, "symmetry": "A1", "area_percent_of_strongest": 100, "kinetic_energy_and_motion": "Sr 78%, As 17%"}, {"frequency_cm-1": 102, "symmetry": "A2", "area_percent_of_strongest": "<1", "kinetic_energy_and_motion": "Sr 52%, Zn 31%, As 17%"}, {"frequency_cm-1": 103, "symmetry": "B2", "area_percent_of_strongest": 4, "kinetic_energy_and_motion": "Sr 53%, Zn 36%"}, {"frequency_cm-1": 118, "symmetry": "B1", "area_percent_of_strongest": "<1", "kinetic_energy_and_motion": "As 42%, Zn 35%, Sr 23%"}, {"frequency_cm-1": 120, "symmetry": "B2", "area_percent_of_strongest": 8, "kinetic_energy_and_motion": "As 39%, Sr 39%, Zn 23%"}, {"frequency_cm-1": 126, "symmetry": "A2", "area_percent_of_strongest": "<1", "kinetic_energy_and_motion": "Sr 78%"}, {"frequency_cm-1": 135, "symmetry": "B2", "area_percent_of_strongest": 20, "kinetic_energy_and_motion": "Sr 54%, As 44%"}, {"frequency_cm-1": 137, "symmetry": "A1", "area_percent_of_strongest": 51, "kinetic_energy_and_motion": "As 45%, Sr 37%, Zn 18%"}, {"frequency_cm-1": 148, "symmetry": "A2", "area_percent_of_strongest": 11, "kinetic_energy_and_motion": "As 92%"}, {"frequency_cm-1": 149, "symmetry": "A1", "area_percent_of_strongest": 20, "kinetic_energy_and_motion": "As 57%, Sr 39%"}, {"frequency_cm-1": 152, "symmetry": "B2", "area_percent_of_strongest": "<1", "kinetic_energy_and_motion": "Sr 61%, As 33%"}, {"frequency_cm-1": 161, "symmetry": "B2", "area_percent_of_strongest": 6, "kinetic_energy_and_motion": "As 75%, Zn 18%; stretches Zn–As"}, {"frequency_cm-1": 162, "symmetry": "A1", "area_percent_of_strongest": 21, "kinetic_energy_and_motion": "As 53%, Sr 37%"}, {"frequency_cm-1": 166, "symmetry": "A1", "area_percent_of_strongest": 9, "kinetic_energy_and_motion": "As 68%, Sr 24%"}, {"frequency_cm-1": 169, "symmetry": "B1", "area_percent_of_strongest": 3, "kinetic_energy_and_motion": "As 60%, Sr 39%"}, {"frequency_cm-1": 172, "symmetry": "B2", "area_percent_of_strongest": 3, "kinetic_energy_and_motion": "As 51%, Zn 37%"}, {"frequency_cm-1": 178, "symmetry": "B2", "area_percent_of_strongest": "<1", "kinetic_energy_and_motion": "As 50%, Sr 42%"}, {"frequency_cm-1": 187, "symmetry": "B2", "area_percent_of_strongest": 1, "kinetic_energy_and_motion": "Sr 60%, As 35%"}, {"frequency_cm-1": 189, "symmetry": "A2", "area_percent_of_strongest": "<1", "kinetic_energy_and_motion": "As 48%, Zn 47%; stretches Zn–As"}, {"frequency_cm-1": 189, "symmetry": "B1", "area_percent_of_strongest": 2, "kinetic_energy_and_motion": "Zn 46%, As 46%; stretches Zn–As"}, {"frequency_cm-1": 195, "symmetry": "A1", "area_percent_of_strongest": 50, "kinetic_energy_and_motion": "As 49%, Zn 31%, Sr 20%"}], "optical_modes_by_where_symmetry_allows_them": {"Raman": "5A2", "Raman and infrared": "9A1 + 4B1 + 9B2"}, "mean_electronic_permittivity": 9.06}, "ground_state": {"method": "r²SCAN+rVV10", "program": "dft", "energy_above_hull_meV_per_atom": 5, "magnetic_order": "none"}, "notes_on_the_results": {"notes": ["In the vibration at 99 cm⁻¹, with the largest move of an atom taken as 0.1 Å, the first-order changes of length include −0.06 to +0.07 Å for Zn–As (2.55 to 2.79 Å long, and changing most at 2.79) and −0.01 to +0.09 Å for Sr–As (3.01 to 3.21 Å long, and changing most at 3.07).", "For the three strongest lines, the sites with at least 15% of the kinetic energy are: Sr2 (47%) and Sr1 (32%) in the A1 line at 99 cm⁻¹; Sr2 (24%), As1 (24%), As2 (21%) and Zn (18%) in the A1 line at 137 cm⁻¹; As1 (46%), Zn (31%) and Sr1 (19%) in the A1 line at 195 cm⁻¹. An element's sites are numbered in the structure's order.", "With a least direct gap of only 0.86 eV in r²SCAN+rVV10, the Raman strengths are rough, and in our test a gap of 1.2 eV gave ZnO the wrong strongest line. They grow fast as a gap narrows, so any error in the gap shows in them, and a laser of 2.33 eV that is near the real gap, or above it, gives other strengths, by resonance.", "Polar modes are given at their transverse frequencies, with only the Raman area that is scattered within about 15 cm⁻¹ of those. Their longitudinal and oblique waves scatter at other frequencies, up to 223 cm⁻¹, and are left out of the lines, the total and the shares.", "The remaining notes are on the crystal's structure and ground state.", "The crystal lies 5 meV per atom above another structure of this formula, one built by analogy with a form of Ba₂ZnAs₂, in space group Ibam.", "At its size, the gap in r²SCAN+rVV10 is typically 20 to 40% too narrow, by our tests, and can be under half the real one."]}, "run_times": {"this_property": ["r²SCAN+rVV10 finite-difference Γ-point phonons with their ground state (10 atoms, 80 k-points): 73 s on 16 vCPUs (AMD EPYC).", "r²SCAN DFPT permittivity and Born charges with their ground state (10 atoms, 80 k-points, 270-point k-mesh for the density and further k-points of its own for the field's response): 2.1 min on 16 vCPUs (AMD EPYC).", "r²SCAN DFPT Raman tensors and χ⁽²⁾ with their ground state (10 atoms, 108 k-points, 600-point k-mesh for the density and further k-points of its own for the field's response): 14 min on 16 vCPUs (AMD EPYC).", "Together these used 4.7 vCPU-hours."]}}